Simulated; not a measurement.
{"formula": "Ca(OH)Br", "space_group": "C2/m", "property": "band gap", "method": {"name": "HSE06, without phonons or spin–orbit coupling, but for the values that name the coupling", "program": "dft", "known_error": "In our tests on crystals other than halides to which it gave 4 to 6 eV, HSE06 missed 14 measured band gaps by 0.4 eV on average, nearly always too narrow, and 28 edges of absorption by as much, either way."}, "caution": "The crystal's structure or ground state is in some doubt; see the notes after the results.", "structure": {"cell": {"a": 10.942, "b": 4.011, "c": 6.776, "beta": 107.76}, "sites": [["Ca", "4i", 0.2074, 0, 0.2747], ["O", "4i", 0.3471, 0, 0.609], ["H", "4i", 0.4385, 0, 0.6318], ["Br", "4i", 0.1049, 0, 0.8162]], "relaxed_in": "r²SCAN+rVV10", "starting_structure": "a calculated one, made by putting other elements into a structure from the Materials Project or the Crystallography Open Database and relaxing it with the learned potential PET-OMat"}, "values": {"band_gap_eV": 5.96, "gap_type": "direct", "valence_top_at": "Γ", "conduction_bottom_at": "Γ", "least_direct_gap_eV": 5.96, "band_gap_with_spin_orbit_eV": 5.89}, "ground_state": {"method": "r²SCAN+rVV10", "program": "dft", "energy_above_hull_meV_per_atom": 0, "band_gap_eV": 5.26, "magnetic_order": "none"}, "notes_on_the_results": {"notes": ["The gap with spin–orbit coupling is HSE06's, less the 0.07 eV that the coupling takes from the gap in r²SCAN on this structure.", "The remaining notes are on the crystal's structure and ground state.", "The crystal's strongest bonds, judged by their lengths, formed layers before its relaxation, and now form a three-dimensional network."]}, "run_times": {"this_property": ["HSE06 single point with band energies (8 atoms, 36 k-points, bands at 3 k-points): 16 s on 16 vCPUs (Intel Xeon).", "r²SCAN single point, 2 runs (8 atoms): 7 s (72 k-points) and 13 s (288 k-points) on 4 vCPUs (Intel Xeon).", "r²SCAN single point with band energies, 3 runs (8 atoms, 72 k-points): from 8 s (bands at 15 k-points) to 13 s (bands at 137 k-points) on 4 vCPUs (Intel Xeon), summing to 29 s.", "r²SCAN+SOC single point with band energies (8 atoms, 72 k-points, with a search for the band edges over many further k-points): 5 s on 16 vCPUs (Intel Xeon).", "Together these used 8.9 vCPU-minutes.", "Of these, the runs added for a study of the band edges with spin–orbit coupling (methods run: r²SCAN, r²SCAN+SOC) used 4.6 vCPU-minutes.", "A calculation may also rest on runs that weren't added for it."]}}